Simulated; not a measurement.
{"formula": "Y2InN", "space_group": "Cmcm", "property": "orbital make-up of the electronic states", "method": {"name": "r²SCAN, with Löwdin's projections of the states", "program": "our DFT code", "known_error": "In our tests on 61 crystals, our DFT code and VASP agreed within 0.05 eV on a centre and 1 point on a share nine times in ten, but another choice of orbitals often changes a share by 10 to 60% of itself, and typically moves a centre by 0.1 eV, or by 0.3 for an early metal's d and 0.7 for a metal's p."}, "notes": ["Our DFT code projects the states on free atoms' orbitals, made orthogonal by Löwdin's method, and our own script averages over energy, so counts and shares are approximate.", "A shell's centre is the mean energy of the middle 80% of its filled states, over all its element's atoms, and its marks are the means around their 10% and 90% points. Its count includes its share of the bonds, so a formally empty shell has one too.", "What a shell has below the lowest energy that is counted, as in the 2s bands of N, O and F, is left out, so its count can be short.", "Energies are from the Fermi level, and states are counted down to −12 eV, or −17 for In 5s. A shell may have gaps between its marks, so its centre is a mean and needn't be a level. Weight in a distant band can pull a mark far out, and the centre too.", "Densities of states are of both spins, and are converged to about 5%, except beside narrow peaks and in dips. Those at the Fermi level are averaged over about 0.1 eV, so beside a steep edge they take in its tail.", "The rest of the states lies in shells that aren't named, such as most elements' outer s, or in no orbital, as between the atoms. Most metals' empty p shells aren't projected on, so their neighbours' counts and shares take in part of that weight.", "The d shell of Y is wide enough to take in part of the neighbours' states, so its weight in the filled states and at the Fermi level can be too high.", "These states are calculated without spin–orbit coupling, which would split In 5p.", "The remaining notes are on the crystal's structure and ground state.", "r²SCAN can give a metal moments that are too large, or that the real one lacks, and can choose the wrong order."], "caution": "The crystal's structure or ground state is in some doubt; see the notes after the results.", "values": {"filled_shells": {"Y 4d": {"electrons_per_atom": 1.8, "centre_eV": -2.47, "lower_mark_eV": -4.9, "upper_mark_eV": -0.3}, "In 5s": {"electrons_per_atom": 1.1, "centre_eV": -6.0, "lower_mark_eV": -8.1, "upper_mark_eV": -3.2}, "In 5p": {"electrons_per_atom": 2.2, "centre_eV": -2.47, "lower_mark_eV": -6.1, "upper_mark_eV": -0.9}, "N 2p": {"electrons_per_atom": 4.1, "centre_eV": -3.7, "lower_mark_eV": -4.6, "upper_mark_eV": -2.9}}, "states_at_the_fermi_level_per_eV_per_atom": 0.31, "mean_states_per_eV_per_atom_in_ranges_from_the_fermi_level": {"−1.5 to 0 eV": 0.34, "−0.3 to 0 eV": 0.35, "0 to 0.3 eV": 0.31, "0 to 1.5 eV": 0.45}, "shares_at_the_fermi_level_percent": {"Y 4d": 73, "In 5p": 16, "N 2p": 4, "In 5s": 1, "the rest": 6}, "states_at_the_fermi_level_per_eV_per_atom_of_its_element": {"Y 4d": 0.45, "In 5s": 0.016, "In 5p": 0.2, "N 2p": 0.044}}, "structure": {"cell": {"a": 3.535, "b": 19.253, "c": 4.822}, "sites": [["Y", "4c", 0, 0.114, 0.25], ["Y", "4c", 0, 0.288, 0.25], ["In", "4c", 0, 0.4573, 0.25], ["N", "4c", 0, 0.7007, 0.25]], "relaxed_in": "r²SCAN", "starting_structure": "a calculated one from the Alexandria database"}, "ground_state": {"method": "r²SCAN", "program": "our DFT code", "energy_above_hull_meV_per_atom": 76, "magnetic_order": "ferromagnetic", "kind_of_order_is_decided_in_this_method": false}, "notes_on_the_results": {"notes": ["Within 1.5 eV of the Fermi level the density of states, per eV and atom and averaged over about 0.1 eV, is highest (0.58) at the upper end of that range. Within 1.5 eV of the Fermi level it is lowest (0.24) at −1.20 eV.", "The remaining notes are on the crystal's structure and ground state.", "The magnetic order is undecided, since a rougher run with opposed spins, which are slight within the atomic spheres, ended near or below parallel spins and wasn't followed up."]}, "run_times": {"this_property": ["Our DFT code, r²SCAN single point with density of states (8 atoms, 800 k-points, 5,054-point k-mesh for the density of states, spin-polarised): 86 s on 16 vCPUs (AMD EPYC)."]}}